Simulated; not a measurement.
{"formula": "Co3Mn5O16", "space_group": "Cm", "property": "relaxed structure and formation energy", "method": {"name": "r²SCAN+U (U = 2.3 eV on Co and 1.7 eV on Mn)", "program": "dft", "known_error": "On oxides and halides with a U in our tests, it missed measured formation enthalpies by 0.03 eV per atom and volumes by 1% on average. Its competing phases and elements may have used any of our builds. Put on one zero, their energies agreed within 0.13 meV per atom in nine of ten, but about one magnetic run in fifty ended in another state."}, "notes": ["A learned potential took the relaxation's first steps, and DFT finished it. No distortion of lower symmetry was looked for, except any that an order of spins or orbitals brings, so the crystal may be unstable against one.", "The hull is built from a list of measured and predicted phases of these elements, in the same method. Most of those were relaxed by a learned potential and then loosely by DFT, which in a few left the potential's cell as it was.", "The energies of the metals with a U, and of O₂, F₂ and Cl₂, each have a shift that is fitted to measured formation enthalpies.", "A label such as Co1 counts that element's sites, in the structure's order.", "The formation energy is relative to Co's fitted energy, Mn's fitted energy and O₂'s fitted energy.", "In our tests on oxides, the gap in r²SCAN with a U missed measured ones by 0.5 eV on average, and was about as often too wide as too narrow.", "r²SCAN+U can choose the wrong magnetic order, or give one to a crystal that really has none."], "caution": "Some of these results are doubtful; see the notes after them.", "structure": {"cell": {"a": 9.689, "b": 5.611, "c": 8.643, "beta": 90.84}, "sites": [["Co", "2a", 0, 0, 0], ["Co", "4b", 0.0829, 0.2509, 0.4989], ["Mn", "2a", 0.3337, 0, 0.4943], ["Mn", "2a", 0.5001, 0, 0.224], ["Mn", "2a", 0.8333, 0, 0.7216], ["Mn", "4b", 0.2505, 0.2509, 0.9951], ["O", "2a", 0.0016, 0, 0.6021], ["O", "2a", 0.1652, 0, 0.3876], ["O", "2a", 0.1658, 0, 0.8871], ["O", "2a", 0.334, 0, 0.1081], ["O", "2a", 0.4996, 0, 0.6076], ["O", "2a", 0.6467, 0, 0.3727], ["O", "2a", 0.6858, 0, 0.8638], ["O", "2a", 0.8329, 0, 0.1076], ["O", "4b", 0.0827, 0.2486, 0.1058], ["O", "4b", 0.2488, 0.2503, 0.6059], ["O", "4b", 0.409, 0.2814, 0.8679], ["O", "4b", 0.428, 0.2224, 0.3668]], "relaxed_in": "r²SCAN+U (U = 2.3 eV on Co and 1.7 eV on Mn)", "before_relaxation": {"source": "a calculated one from the Materials Project", "space_group": "Cm", "cell": {"a": 9.818, "b": 5.696, "c": 8.782, "beta": 90.8}, "sites": [["Co", "2a", 0, 0, 0], ["Co", "4b", 0.0835, 0.2512, 0.4989], ["Mn", "2a", 0.3347, 0, 0.4937], ["Mn", "2a", 0.4998, 0, 0.222], ["Mn", "2a", 0.8337, 0, 0.7203], ["Mn", "4b", 0.2507, 0.251, 0.9946], ["O", "2a", 0.0022, 0, 0.5989], ["O", "2a", 0.1635, 0, 0.3892], ["O", "2a", 0.1645, 0, 0.8871], ["O", "2a", 0.3318, 0, 0.1084], ["O", "2a", 0.5019, 0, 0.6065], ["O", "2a", 0.6451, 0, 0.3734], ["O", "2a", 0.6852, 0, 0.8634], ["O", "2a", 0.8338, 0, 0.1072], ["O", "4b", 0.0813, 0.2448, 0.1032], ["O", "4b", 0.2464, 0.2497, 0.6038], ["O", "4b", 0.4099, 0.2832, 0.8678], ["O", "4b", 0.4293, 0.2228, 0.3671]]}}, "values": {"formation_energy_eV_per_atom": -1.43, "energy_above_hull_meV_per_atom": 99, "band_gap_eV": 1.33, "gap_is_direct": false, "least_direct_gap_eV": 1.38, "density_g_per_cm3": 5.0, "volume_Å3_per_atom": 9.79, "magnetic_order": "ferrimagnetic", "kind_of_order_is_decided_in_this_method": true, "net_moment_μB_per_formula_unit": 2.0, "dimensions_of_bonding": 3, "is_polar": true, "nearest_neighbours_Å": {"Co–O": 1.84, "Mn–O": 1.86}, "neighbours": {"Co1 and Co2": "6 O at 1.84 to 1.89 Å [CoO₆ octahedron, angles 81 to 98°]", "Mn1, Mn2, Mn3 and Mn4": "6 O at 1.86 to 1.94 Å [MnO₆ octahedron, angles 80 to 98°]", "O1, O2, O5 and O6": "2 Co at 1.85 to 1.89 Å and 1 Mn at 1.86 to 1.94 Å", "O3, O8, O11 and O12": "2 Mn at 1.87 to 1.91 Å and 1 Co at 1.88 to 1.89 Å", "O4 and O7": "3 Mn at 1.88 to 1.90 Å", "O9 and O10": "1 Co at 1.84 Å and 2 Mn at 1.90 to 1.92 Å"}, "shortest_distances_of_other_pairs_Å": {"Co–Mn": 2.79, "Co–Co": 2.8, "Mn–Mn": 2.8}, "lowest_mixture_of_other_formulas": [{"formula": "MnO2", "space_group": "P4_2/mnm", "share_of_atoms": 0.625, "formation_energy_eV_per_atom": -1.836, "structure_is_from": "the Materials Project"}, {"formula": "Co3O4", "space_group": "Fd-3m", "share_of_atoms": 0.292, "formation_energy_eV_per_atom": -1.309, "structure_is_from": "the Materials Project"}, {"formula": "O2", "share_of_atoms": 0.083}], "energy_above_that_mixture_meV_per_atom": 99}, "notes_on_the_results": {"notes": ["Through its 6 O, Co1 shares edges with 5 Mn, and corners with 2 Mn. Through its 6 O, Co2 shares edges with 2 Co and 3 Mn, and corners with 2 Mn. Through its 6 O, each Mn shares edges with 1 to 4 Co and 1 to 3 Mn, and corners with 0 to 4 Co and 2 to 4 Mn (Mn–O–Mn 129°).", "No other structure of this formula was found to lie lower.", "Occupations of the d shells' natural orbitals, out of 1 for each spin, with U = 2.3 eV on Co and 1.7 eV on Mn: Co1, majority 0.99 × 3, 0.54, 0.51 and minority 0.99 × 2, 0.45, 0.36, 0.27; Co2, majority 0.99 × 3, 0.53, 0.52 and minority 0.99 × 2, 0.47, 0.36, 0.25; Mn1, majority 0.99 × 3, 0.50, 0.48 and minority 0.34, 0.33, 0.14, 0.12, 0.10; Mn2, majority 0.99 × 3, 0.50 × 2 and minority 0.32 × 2, 0.14, 0.11 × 2. Other sites are left out.", "The electrons with a U may settle in several states, and this is the lowest that a search found in this cell.", "The band gap is indirect, from the zone-boundary point k = (1, 0, 0) to the zone-boundary point k = (0, 0, 0.5). Both edges of the gap belong to the majority spin. The least direct gap within one spin lies at the zone-boundary point k = (1, 0, 0). Here k is in the reciprocal axes of the conventional cell."]}, "run_times": {"relaxation_and_ground_state": ["The learned potential PET-OMat, first guess at the structure, which DFT may not use (24 atoms): 11 s on 4 vCPUs (AMD EPYC).", "r²SCAN+U single point, 70 runs (spin-polarised): from 12 s (24 atoms, 48 k-points, light settings) to 2.2 min (24 atoms, 96 k-points, light settings) on 16 vCPUs (AMD EPYC), summing to 30 min.", "r²SCAN+U single point, 8 runs (24 atoms): from 17 s (24 k-points, spin-polarised, light settings) to 2.5 min (36 k-points, spin-polarised) on 4 vCPUs (AMD EPYC), summing to 9.3 min.", "r²SCAN+U search for the lowest filling of the orbitals, 3 runs (24 atoms, 16 k-points, spin-polarised, light settings): 35 s to 13 min each on 4 vCPUs (AMD EPYC), summing to 22 min.", "r²SCAN+U single point (24 atoms, 48 k-points, spin-polarised): 1.8 min on 16 vCPUs (AMD EPYC).", "r²SCAN+U relaxation, 8 runs (spin-polarised): from 28 s (24 atoms, 48 k-points, 6 steps) to 11 min (24 atoms, 75 k-points, 15 steps) on 16 vCPUs, summing to 31 min.", "r²SCAN+U single point with band energies, 2 runs (24 atoms, 196 k-points, spin-polarised): 36 s (bands at 10 k-points) and 54 s (bands at 89 k-points) on 16 vCPUs (AMD EPYC).", "Together these used 19 vCPU-hours."]}}